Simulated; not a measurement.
{"formula": "Re2C", "space_group": "P6_3/mmc", "property": "the elastic constants, and the bulk, shear and Young's moduli, in a hybrid", "method": {"name": "small strains in a hybrid, starting from the crystal as relaxed in HSEsol", "program": "dft", "run_in": "HSEsol", "as_run": ["The DFT code strained the relaxed crystal in HSEsol. Its stresses are corrected for a coarse k-mesh by runs of r²SCAN. r²SCAN has next to no gap there, so a second coarse mesh checks that correction."], "in_general": "The crystal is strained slightly along each independent direction, in the hybrid that relaxed it and its own magnetic order. Each cell's atoms are relaxed on a coarse k-mesh, and r²SCAN's change of stress on a fine one corrects for that, except in a magnetic or correlated insulator, or where a strain nearly closes r²SCAN's gap. The moduli are Hill's means at 0 K. The DFT code relaxes the crystal and each strained cell's atoms, and gives the stresses. Our own scripts combine them and fit the constants.", "caveats": ["Those differ slightly, which adds to the error of any difference between the runs, and can by itself fail a check."]}, "values": {"bulk_modulus_in_GPa": 467, "shear_modulus_in_GPa": 317, "Young's_modulus_in_GPa": 776}, "structure": {"cell": {"a": 2.821, "c": 9.749}, "sites": [["Re", "4f", "1/3", "2/3", 0.6083], ["C", "2c", "1/3", "2/3", 0.25]], "relaxed_in": "HSEsol", "starting_structure": "a calculated one from the Materials Project"}, "notes_on_the_results": {"notes": ["The DFT code strained the relaxed crystal in HSEsol. Its stresses are corrected for a coarse k-mesh by runs of r²SCAN. r²SCAN has next to no gap there, so a second coarse mesh checks that correction.", "Elastic constants in GPa (atoms relaxed under strains of about 2%, x along a and y in the plane of a and b): C₁₁ = 848, C₁₂ = 257, C₁₃ = 228, C₃₃ = 1103, C₄₄ = 303.", "A polycrystal, by Hill's mean: bulk modulus 467 GPa, shear modulus 317 GPa, Young's modulus 776 GPa, Poisson's ratio 0.22.", "With 300 k-points on the coarse mesh in place of 243, the bulk and shear moduli are 467 and 317 GPa, and single strains' stiffnesses move by up to 1%.", "Held at HSEsol's lattice and not its own, and with its atoms relaxed, r²SCAN gives a bulk modulus of 481 GPa and a shear modulus of 306 GPa."], "on_the_method": {"caveats": ["With 300 k-points on the coarse mesh in place of 243, the bulk and shear moduli are 467 and 317 GPa, and single strains' stiffnesses move by up to 1%."]}}, "run_times": {"this_calculation": ["r²SCAN relaxation in a fixed cell for the elastic constants, 5 runs (6 atoms, 4,032 k-points): from 9 s (3 steps) to 69 s (5 steps) on 16 vCPUs, summing to 2.8 min.", "HSEsol relaxation in a fixed cell for the elastic constants, 4 runs (6 atoms, 243 k-points): from 36 s to 2.5 min (both of those: 4 steps) on 16 vCPUs, summing to 5.7 min.", "r²SCAN single point for the elastic constants, 8 runs (6 atoms): from 3 s (243 k-points) to 5 s (300 k-points) on 4 vCPUs (AMD EPYC), summing to 29 s.", "r²SCAN single point for the elastic constants, 2 runs (6 atoms, 4,032 k-points): 7 s each on 4 vCPUs (AMD EPYC).", "r²SCAN single point for the elastic constants, 2 runs (6 atoms, 4,032 k-points): 9 to 18 s each on 16 vCPUs.", "HSEsol single point for the elastic constants, 4 runs (6 atoms, 300 k-points): 22 to 44 s each on 16 vCPUs, summing to 2.0 min.", "Together these used 3.0 vCPU-hours."]}}